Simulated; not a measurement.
{"formula": "Na3Bi2MnSe6", "space_group": "P-1", "property": "electric field gradients and quadrupole couplings", "method": {"name": "r²SCAN+rVV10", "program": "dft", "known_error": "In our tests on 74 crystals, none a known magnet or with a U, 83 quadrupole couplings lay typically 10% from the measured ones, but small ones can be far off, and in four salts with nearly degenerate d orbitals Fe's Mössbauer splittings were mostly 1.6 to 3 times too large."}, "notes": ["The gradients are for atoms at rest. Vzz is the tensor's principal value of largest size. A coupling is the size of eQVzz/h, for the isotope's tabulated quadrupole moment Q (Stone, IAEA, INDC(NDS)-0833, 2021, and for Bi arXiv:2503.19488). A site's number counts its element's sites in the structure's order. The gradients are calculated with harder PAW data than usual, which can change the gradients at elements other than Bi by about a tenth.", "Spin–orbit coupling is left out, which can move the gradients at and beside Bi. In our tests it moved some heavy elements' by next to nothing, and Bi's in Bi₂Se₃ by over half.", "The gradients are those of the magnetic state, whose order, uneven filling of the orbitals or slight distortion can give a site a gradient or an asymmetry that the structure's symmetry forbids. Where it makes a site's atoms differ, the largest is given. An NQR line leaves out the hyperfine field of that order, which would split it.", "The remaining notes are on the crystal's structure and ground state.", "Without spin–orbit coupling, the gap in r²SCAN+rVV10 of a compound of Pb, Bi or Po can be far wider than the real one, as it is in PbTe and Bi₂Te₃.", "r²SCAN+rVV10 can choose the wrong magnetic order, or give one to a crystal that really has none."], "values": {"sites": {"Na1": {"Vzz_1e21_V_per_m2": 0.94, "asymmetry": 0.59, "isotope": "23Na", "quadrupole_coupling_size_MHz": 2.36, "highest_NQR_line_MHz": 1.25}, "Na2": {"Vzz_1e21_V_per_m2": 0.48, "asymmetry": 0.48, "isotope": "23Na", "quadrupole_coupling_size_MHz": 1.21, "highest_NQR_line_MHz": 0.627}, "Bi": {"Vzz_1e21_V_per_m2": 6.76, "asymmetry": 0.25, "Vzz_axis": "towards a neighbouring Se", "isotope": "209Bi", "quadrupole_coupling_size_MHz": 69.0, "highest_NQR_line_MHz": 11.4}, "Mn": {"Vzz_1e21_V_per_m2": -1.43, "asymmetry": 0.14, "isotope": "55Mn", "quadrupole_coupling_size_MHz": 11.4, "highest_NQR_line_MHz": 3.42}, "Se1": {"Vzz_1e21_V_per_m2": -10.6, "asymmetry": 0.25}, "Se2": {"Vzz_1e21_V_per_m2": 6.78, "asymmetry": 0.46}, "Se3": {"Vzz_1e21_V_per_m2": 6.86, "asymmetry": 0.44}}}, "structure": {"cell": {"a": 7.031, "b": 7.04, "c": 7.282, "alpha": 80.47, "beta": 71.19, "gamma": 60.7}, "sites": [["Na", "1a", 0, 0, 0], ["Na", "2i", 0.3266, 0.3481, 0.9987], ["Bi", "2i", 0.1611, 0.6648, 0.5006], ["Mn", "1f", 0.5, 0, 0.5], ["Se", "2i", 0.0964, 0.3194, 0.7433], ["Se", "2i", 0.2803, 0.9988, 0.2787], ["Se", "2i", 0.4265, 0.7028, 0.7226]], "relaxed_in": "r²SCAN+rVV10", "starting_structure": "a calculated one from the Alexandria database"}, "ground_state": {"method": "r²SCAN+rVV10", "program": "dft", "energy_above_hull_meV_per_atom": 33, "magnetic_order": "ferromagnetic"}, "notes_on_the_results": {"notes": ["By Löwdin's projections, Bi's p orbital along the axis of Vzz holds 0.75 electrons, and the two across it 0.76 each on average. These counts move charge from anions to cations, so they compare only between sites with like neighbours, and to about 0.03 electron. In our tests an imbalance of under 0.2 electron followed the gradient poorly.", "The remaining notes are on the crystal's structure and ground state.", "The crystal's relaxation began in space group C2/m with 12 atoms in the primitive cell, and didn't keep that symmetry."]}, "run_times": {"this_property": ["r²SCAN+rVV10 single point with electric field gradients (24 atoms, 144 k-points, spin-polarised, 800 eV cutoff): 6.3 min on 32 vCPUs (Intel Xeon).", "r²SCAN+rVV10 single point (24 atoms, 144 k-points, spin-polarised): 8.8 min on 16 vCPUs (Intel Xeon).", "Together these used 5.7 vCPU-hours."]}}